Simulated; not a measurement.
{"formula": "LaScO3", "space_group": "R-3c", "property": "phonon spectrum", "method": {"name": "harmonic phonons by finite displacements in r²SCAN", "program": "Our DFT code for the forces and phonopy 4.13 for the interpolation, with our own scripts for the force constants and sums", "known_error": "In our tests of r²SCAN, 11 of 136 crystals with a measured structure had an imaginary mode, and in 7 crystals whose lowest mode was at 20i to 73i cm⁻¹, VASP's lay within 9 cm⁻¹ of it."}, "notes": ["The force constants are from frozen waves at 8 distinct wavevectors, on a superlattice that is at least 16 Å across.", "The LO–TO splitting is from Born charges and ε∞ found by perturbation theory in our DFT code with r²SCAN.", "The zone's boundary is listed only where a wave doubles the cell.", "The dispersion's lines are in the reciprocal axes of the conventional cell, and run from Γ up to the wave that doubles the primitive cell. A point with * is interpolated, which is least sure for the lowest branches, and can make a real mode imaginary. At ζ = 0 the longitudinal modes have their shift for that direction. A mode with * that lies below the lowest calculated one may be the interpolation's own error.", "A negative frequency is an imaginary one.", "Wavevectors q are in the reciprocal axes of the conventional cell.", "The remaining notes are on the crystal's structure and ground state.", "The gap in r²SCAN is typically 20 to 30% too narrow, by our tests."], "caution": "Some of these results are doubtful; see the notes after them.", "values": {"has_imaginary_modes": true, "most_imaginary_frequency_cm-1": -42, "most_imaginary_at": "Γ", "highest_frequency_cm-1": 697, "optical_frequencies_at_gamma_cm-1": [-42, -42, -39, 67, 114, 114, 188, 188, 239, 239, 287, 319, 319, 346, 357, 365, 365, 368, 418, 418, 428, 479, 504, 504, 522, 522, 697], "frequencies_at_zone_boundary_cm-1": {"q = (0, 1/2, 1)": [32, 38, 84, 91, 110, 113, 145, 147, 165, 193, 210, 231, 252, 256, 261, 310, 335, 345, 353, 361, 404, 420, 483, 486, 496, 504, 512, 543, 641, 675], "q = (1/2, 0, 1/2)": [35, 35, 71, 71, 90, 90, 115, 115, 155, 155, 249, 249, 284, 284, 300, 300, 331, 331, 349, 349, 385, 385, 491, 491, 506, 506, 518, 518, 680, 680], "q = (0, 0, 3/2)": [79, 79, 79, 79, 85, 85, 176, 176, 176, 176, 250, 250, 302, 302, 302, 302, 343, 343, 385, 385, 385, 385, 444, 444, 507, 507, 507, 507, 669, 669]}, "dispersion_cm-1": {"(ζ, 0, 0)": {"ζ = 0": [-42, -42, -39, 0, 0, 0, 67, 114, 152, 188, 188, 239, 241, 287, 319, 346, 357, 363, 365, 368, 418, 418, 428, 479, 485, 504, 504, 522, 675, 696], "ζ = 1/8*": [-45, -34, -28, 33, 38, 60, 66, 117, 153, 181, 188, 241, 242, 291, 318, 341, 354, 355, 363, 365, 397, 417, 452, 479, 494, 504, 505, 521, 673, 696], "ζ = 3/4": [53, 70, 76, 83, 99, 107, 137, 153, 170, 183, 195, 268, 273, 282, 304, 317, 326, 345, 357, 368, 381, 393, 473, 490, 502, 503, 512, 513, 660, 679], "ζ = 3/2": [32, 38, 84, 91, 110, 113, 145, 147, 165, 193, 210, 231, 252, 256, 261, 310, 335, 345, 353, 361, 404, 420, 483, 486, 496, 504, 512, 543, 641, 675]}, "(ζ, ζ, 0)": {"ζ = 0": [-42, -42, -39, 0, 0, 0, 67, 114, 152, 188, 188, 239, 241, 287, 319, 346, 357, 363, 365, 368, 418, 418, 428, 479, 485, 504, 504, 522, 675, 696], "ζ = 1/8*": [-51, -18, 36, 50, 64, 69, 92, 122, 156, 179, 179, 241, 246, 298, 313, 334, 336, 348, 360, 367, 383, 414, 472, 481, 502, 504, 508, 519, 671, 694], "ζ = 1/3*": [21, 47, 70, 88, 99, 107, 129, 149, 150, 175, 230, 237, 247, 263, 297, 302, 322, 338, 364, 365, 387, 395, 488, 490, 505, 507, 519, 529, 665, 675], "ζ = 1/2": [32, 38, 84, 91, 110, 113, 145, 147, 165, 193, 210, 231, 252, 256, 261, 310, 335, 345, 353, 361, 404, 420, 483, 486, 496, 504, 512, 543, 641, 675]}, "(0, 0, ζ)": {"ζ = 0": [-42, -42, 0, 0, 0, 67, 114, 114, 177, 188, 188, 239, 239, 319, 319, 346, 357, 365, 365, 368, 374, 418, 418, 428, 504, 504, 522, 522, 635, 696], "ζ = 3/4*": [33, 33, 62, 62, 64, 97, 146, 146, 185, 187, 187, 257, 257, 306, 339, 339, 340, 347, 347, 370, 412, 412, 420, 434, 504, 504, 515, 515, 641, 691], "ζ = 3/2": [79, 79, 79, 79, 85, 85, 176, 176, 176, 176, 250, 250, 302, 302, 302, 302, 343, 343, 385, 385, 385, 385, 444, 444, 507, 507, 507, 507, 669, 669]}}, "density_of_states": {"bin_width_cm-1": 40, "percent_of_modes": [2, 8, 9, 7, 6, 3, 8, 7, 10, 9, 2, 2, 16, 2, 0, 0, 5, 1], "percent_imaginary": 1.0}, "mean_frequency_cm-1": null, "zero_point_energy_meV_per_atom": null, "vibrational_entropy_J_per_K_mol_atoms": null, "isochoric_heat_capacity_J_per_K_mol_atoms": null}, "structure": {"cell": {"a": 5.765, "c": 13.853}, "sites": [["La", "6a", 0, 0, 0.25], ["Sc", "6b", 0, 0, 0], ["O", "18e", 0.41, 0, 0.25]], "relaxed_in": "r²SCAN", "starting_structure": "a calculated one from the Open Quantum Materials Database"}, "ground_state": {"method": "r²SCAN", "program": "our DFT code", "energy_above_hull_meV_per_atom": 22, "magnetic_order": "none"}, "notes_on_the_results": {"notes": ["There are imaginary modes at 3 of the 8 wavevectors that were calculated. The lowest calculated mode is 42i cm⁻¹ at Γ. It has 71% of its kinetic energy on O and 29% on La. O moves furthest. So the crystal would distort at 0 K, unless zero-point motion prevents it. Heat can make such a structure stable, which harmonic phonons can't show.", "The optical frequencies at Γ are without the shift of the longitudinal modes, which takes none above the highest.", "The sums over the modes don't count as values, since they need every mode to be real. With every imaginary mode, which is 1.0% of all, taken as a real one of the same size, the sums over the zone give a mean frequency of 306 cm⁻¹, a zero-point energy of 56.9 meV per atom, and at 298 K an entropy of 24.1 and a heat capacity of 20.2 J/(K·mol of atoms). The lowest gap in the spectrum runs from 543 to 635 cm⁻¹.", "The remaining notes are on the crystal's structure and ground state.", "The crystal lies 22 meV per atom above another structure of this formula, a measured one (COD 1532823) in space group Pnma."]}, "run_times": {"this_property": ["Our DFT code, r²SCAN single point, 30 runs: from 9 s (10 atoms, 4×4×4 k-mesh) to 30 s (20 atoms, 32 k-points) on 4 vCPUs (AMD EPYC), summing to 11 min.", "Our DFT code, r²SCAN single point, 33 runs (40 atoms, 16 k-points): 13 to 50 s each on 16 vCPUs, summing to 13 min.", "Our DFT code, r²SCAN DFPT permittivity and Born charges with their ground state (10 atoms, 4×4×4 k-mesh, further k-points of its own for the field's response): 24 s on 4 vCPUs (AMD EPYC).", "phonopy, phonon spectrum and thermal properties from given force constants (10 atoms): 2 s on 4 vCPUs (Intel Xeon).", "phonopy, phonon density of states from given force constants (10 atoms): 2 s on 4 vCPUs (Intel Xeon).", "phonopy, phonon dispersion from given force constants (10 atoms): 1 s on 4 vCPUs (Intel Xeon).", "Together these used 4.3 vCPU-hours."]}}